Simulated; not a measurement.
{"formula": "TaIrSe4", "space_group": "Cm", "property": "electric field gradients and quadrupole couplings", "method": {"name": "r²SCAN+rVV10", "program": "dft", "known_error": "These runs use's own PAW data, which differ from the ground state's."}, "notes": ["The gradients are for atoms at rest. Vzz is the tensor's principal value of largest size. A coupling is the size of eQVzz/h, for the isotope's tabulated quadrupole moment Q (Stone, IAEA, INDC(NDS)-0833, 2021). A site's number counts its element's sites in the structure's order.", "Spin–orbit coupling is left out, which can move the gradients at and beside Ir and Ta. In our tests it moved some heavy elements' by next to nothing, and Bi's in Bi₂Se₃ by over half.", "The remaining notes are on the crystal's structure and ground state.", "With spin–orbit coupling a gap in r²SCAN+rVV10 is usually too narrow, so it needn't be nearer the real one than the gap without."], "caution": "The crystal's structure or ground state is in some doubt; see the notes after the results.", "structure": {"cell": {"a": 12.976, "b": 3.595, "c": 5.847, "beta": 104.41}, "sites": [["Ir", "2a", 0, 0, 0], ["Ta", "2a", 0.4908, 0, 0.598], ["Se", "2a", 0.1027, 0, 0.4283], ["Se", "2a", 0.394, 0, 0.1318], ["Se", "2a", 0.6336, 0, 0.9621], ["Se", "2a", 0.8543, 0, 0.6221]], "relaxed_in": "r²SCAN+rVV10", "starting_structure": "a calculated one from the Alexandria database"}, "values": {"sites": {"Ir": {"Vzz_1e21_V_per_m2": 12.1, "asymmetry": 0.47, "Vzz_axis": "at 74° to its shortest bond (to Se)", "isotope": "191Ir", "quadrupole_coupling_size_MHz": 239, "highest_NQR_line_MHz": 124}, "Ta": {"Vzz_1e21_V_per_m2": -19.4, "asymmetry": 0.24, "isotope": "181Ta", "quadrupole_coupling_size_MHz": 1488, "highest_NQR_line_MHz": 317}, "Se1": {"Vzz_1e21_V_per_m2": 18.3, "asymmetry": 0.45}, "Se2": {"Vzz_1e21_V_per_m2": -22.2, "asymmetry": 0.38}, "Se3": {"Vzz_1e21_V_per_m2": -22.9, "asymmetry": 0.29}, "Se4": {"Vzz_1e21_V_per_m2": 21.7, "asymmetry": 0.1}}}, "ground_state": {"method": "r²SCAN+rVV10", "program": "dft", "energy_above_hull_meV_per_atom": 10, "magnetic_order": "none"}, "notes_on_the_results": {"notes": ["By Löwdin's projections in the DFT code, Ir's d orbitals hold 7.84 electrons, and dxy + dx²−y² − (dxz + dyz)/2 − dz² is +0.12, with z along the axis of Vzz. These counts move charge from anions to cations, so they compare only between sites with like neighbours, and to about 0.03 electron. A positive imbalance makes Vzz more positive, but uneven p orbitals, which aren't counted, often outweigh it.", "The gradient at Ir is less sure than the known error says.", "The remaining notes are on the crystal's structure and ground state.", "The crystal lies 10 meV per atom above another structure of this formula, one built by analogy with a form of TaIrTe₄, in space group Pmn2_1.", "At its size, the gap in r²SCAN+rVV10 is typically 20 to 40% too narrow, by our tests, and can be under half the real one."]}, "run_times": {"this_property": ["r²SCAN+rVV10 single point with electric field gradients (6 atoms, 336 k-points): 1.9 min on 4 vCPUs (Intel Xeon).", "r²SCAN+rVV10 single point (6 atoms, 336 k-points): 37 s on 4 vCPUs (AMD EPYC).", "Together these used 9.9 vCPU-minutes."]}}